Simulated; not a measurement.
{"formula": "Li2MoO4", "space_group": "R-3", "property": "sound speeds, the Debye temperature, and rough estimates of the thermal conductivity", "method": {"name": "Christoffel's equation for sound, starting from the crystal as relaxed in r²SCAN+rVV10", "program": "dft", "run_in": "r²SCAN+rVV10", "by_quantity": ["Debye temperature, longitudinal speed of sound, transverse speed of sound: r²SCAN+rVV10, from the elastic constants"], "in_general": "The elastic constants, from strained cells in the ground state's own method, give the speeds and the Debye temperature. Cahill's model gives the conductivity of a glass, and Slack's formula a rough one for the crystal, with no scattering calculated and the anharmonicity guessed from Poisson's ratio. In our test on 51 measured crystals, with r²SCAN's elastic constants, Slack's was typically off by a factor of 2.6, either way. The ground state's own program gives the stresses. Our own scripts fit the elastic constants to them, and apply the published formulas."}, "caution": "Some of these results are doubtful; see the notes after them.", "structure": {"cell": {"a": 14.226, "c": 9.494}, "sites": [["Li", "18f", 0.0198, 0.2117, 0.4139], ["Li", "18f", 0.0243, 0.2143, 0.0847], ["Mo", "18f", 0.0204, 0.2159, 0.7493], ["O", "18f", 0.0014, 0.3292, 0.7481], ["O", "18f", 0.0888, 0.2147, 0.5943], ["O", "18f", 0.091, 0.2161, 0.9034], ["O", "18f", 0.0986, 0.2083, 0.25]], "relaxed_in": "r²SCAN+rVV10", "starting_structure": "a measured one from the Crystallography Open Database"}, "values": {"longitudinal_sound_speed_of_a_polycrystal_in_km/s": 4.8, "shear_sound_speed_of_a_polycrystal_in_km/s": 2.37, "Debye_mean_of_the_sound_speeds_in_km/s": 2.63, "highest_sound_speed_in_any_direction_in_km/s": 5.53, "lowest_sound_speed_in_any_direction_in_km/s": 2.07, "acoustic_impedance_of_a_polycrystal_in_MRayl": 15.0, "Debye_temperature_from_the_elastic_constants_in_K": 331, "least_lattice_thermal_conductivity_at_300_K_by_Cahill's_model_in_W/(m_K)": 0.86, "lattice_thermal_conductivity_at_300_K_by_Slack's_formula_in_W/(m_K)": 0.4}, "notes_on_the_results": {"notes": ["Sound, from the elastic constants by the DFT code's r²SCAN+rVV10: in a polycrystal 4.80 km/s lengthwise and 2.37 in shear, from a bulk modulus of 48.6 GPa, a shear modulus of 17.5 GPa and a density of 3.12 g/cm³. Its acoustic impedance is 15.0 MRayl.", "The three waves' speeds in km/s are 4.73, 2.32 and 2.07 along a; 5.53, 2.32 and 2.32 along c. Over all directions they range from 2.07 to 5.53.", "Debye temperature: 331 K, from a mean speed of 2.63 km/s, which is over the single crystal's directions and weights the slowest waves most.", "Cahill's model gives 0.86 W/(m K) at 300 K for the conductivity that its lattice would have as a glass, which is roughly the least that it could have.", "Slack's formula gives 0.42 W/(m K) at 300 K, for 42 atoms in the primitive cell and a Grüneisen parameter of 2.04, which is only guessed from Poisson's ratio, 0.34. No scattering of phonons was calculated. That is under the value for a glass, so one of the two estimates has failed here."]}, "run_times": {"this_calculation": ["r²SCAN+rVV10 relaxation in a fixed cell for the elastic constants, 5 runs (42 atoms, 32 k-points): from 28 s (4 steps) to 68 s (5 steps) on 16 vCPUs, summing to 3.9 min."]}}